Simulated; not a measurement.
{"formula": "Hf7ZrO16", "space_group": "I-4m2", "property": "second-order optical susceptibility", "method": {"name": "r²SCAN perturbation theory to third order, for the electrons at low frequency with the ions held", "program": "The DFT code, with our own scripts for the figures over directions", "known_error": "In our tests on 17 crystals with gaps over 1.5 eV in r²SCAN, a main entry was typically 15% from the one measured with infrared light and at worst 3 times it, in NaNO₂, and small entries were far rougher."}, "notes": ["The response has local fields but no excitons, and keeps r²SCAN's own gap, which is about 5.1 eV on its k-mesh, though a mesh can miss the band edges.", "d is half of χ⁽²⁾, in Voigt's notation with x, y and z along a, b and c. Symmetry, and Kleinman's at low frequency, gives the entries that aren't listed, and all change sign in the inverted crystal.", "A powder's d is Kurtz and Perry's root mean square over orientations, which ignores phase matching. The largest d is a size, without its sign.", "Miller's ratio is the powder's d over the cube of the mean linear susceptibility.", "A direction in square brackets is a lattice vector's.", "The values leave out spin–orbit coupling.", "The remaining notes are on the crystal's structure and ground state.", "The gap in r²SCAN is typically 20 to 30% too narrow, by our tests."], "values": {"powder_d_pm_per_V": 0.2, "largest_d_with_pump_and_harmonic_polarised_alike_pm_per_V": 0.28, "light_polarised_for_that_d": "along [201]", "d_pm_per_V": {"d31": -0.24}, "refractive_indices_for_light_polarised": {"across c": 2.22, "along c": 2.109}, "miller_ratio_pm_per_V": 0.004}, "structure": {"cell": {"a": 7.16, "c": 10.412}, "sites": [["Hf", "2a", 0, 0, 0], ["Hf", "4f", 0, 0.5, 0.0005], ["Hf", "8h", 0.2501, 0.7501, 0.25], ["Zr", "2b", 0, 0, 0.5], ["O", "8i", 0.2484, 0, 0.152], ["O", "8i", 0.2504, 0, 0.9021], ["O", "8i", 0.2503, 0, 0.6521], ["O", "8i", 0.2515, 0, 0.4013]], "relaxed_in": "r²SCAN", "starting_structure": "an ordered model of a disordered alloy, made by putting other elements into a structure from the Materials Project or the Crystallography Open Database and relaxing it with the learned potential PET-OMat"}, "ground_state": {"method": "r²SCAN", "program": "dft", "energy_above_hull_meV_per_atom": 45, "magnetic_order": "none"}, "run_times": {"this_property": ["r²SCAN DFPT Raman tensors and χ⁽²⁾ with their ground state (24 atoms, 3×3×3 k-mesh, further k-points of its own for the field's response): 80 s on 16 vCPUs (AMD EPYC)."]}}